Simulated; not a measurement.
{"formula": "BaMg3GeN4", "space_group": "Cm", "property": "infrared spectrum", "method": {"name": "r²SCAN, from the harmonic vibrations at Γ and the Born charges", "program": "dft", "known_error": "In our tests of r²SCAN on 200 measured infrared and Raman lines of 41 crystals, half of the frequencies were within 1.6% and nine in ten within 7%, soft ones worst, but no intensity was compared with a measurement."}, "notes": ["By symmetry, the optical modes are 16A′ + 8A″, seen in both Raman and infrared spectra.", "Only a few kinds of bond are examined in naming a mode's motion, so it may also stretch others.", "The lines are at their harmonic, transverse frequencies. Stability away from Γ wasn't calculated. Intensities are areas, averaged over directions and for a mole of the formula as it's written. A relative one has the largest as 100. Brackets give the direction of the field that is absorbed. Only the main shares of the kinetic energy are given.", "The remaining notes are on the crystal's structure and ground state.", "The gap in r²SCAN is typically 20 to 30% too narrow, by our tests."], "caution": "Some of these results are doubtful; see the notes after them.", "values": {"infrared_active_lines": 24, "strongest_line_cm-1": 392, "its_intensity_km_per_mol": 1332, "total_intensity_km_per_mol": 8504, "highest_polar_longitudinal_frequency_cm-1": 769, "lines": [{"frequency_cm-1": 89, "symmetry": "A″ (∥ b)", "relative_intensity": 7, "raman_active": true, "kinetic_energy": "Ba 59%, Ge 18%"}, {"frequency_cm-1": 118, "symmetry": "A′ (⊥ b)", "relative_intensity": 10, "raman_active": true, "kinetic_energy": "Ba 54%, Ge 24%"}, {"frequency_cm-1": 128, "symmetry": "A′ (⊥ b)", "relative_intensity": 9, "raman_active": true, "kinetic_energy": "Ba 53%, Mg 24%"}, {"frequency_cm-1": 175, "symmetry": "A′ (⊥ b)", "relative_intensity": 5, "raman_active": true, "kinetic_energy": "N 40%, Mg 36%, Ge 22%"}, {"frequency_cm-1": 196, "symmetry": "A″ (∥ b)", "relative_intensity": 9, "raman_active": true, "kinetic_energy": "Ge 45%, Mg 37%, N 18%"}, {"frequency_cm-1": 227, "symmetry": "A′ (⊥ b)", "relative_intensity": 20, "raman_active": true, "kinetic_energy": "Mg 76%"}, {"frequency_cm-1": 260, "symmetry": "A″ (∥ b)", "relative_intensity": 4, "raman_active": true, "kinetic_energy": "Mg 62%, N 31%"}, {"frequency_cm-1": 271, "symmetry": "A′ (⊥ b)", "relative_intensity": 13, "raman_active": true, "kinetic_energy": "Mg 63%, N 30%"}, {"frequency_cm-1": 278, "symmetry": "A″ (∥ b)", "relative_intensity": 0, "raman_active": true, "kinetic_energy": "Mg 66%, N 29%"}, {"frequency_cm-1": 299, "symmetry": "A′ (⊥ b)", "relative_intensity": 15, "raman_active": true, "kinetic_energy": "N 41%, Mg 31%, Ge 26%"}, {"frequency_cm-1": 322, "symmetry": "A′ (⊥ b)", "relative_intensity": 18, "raman_active": true, "kinetic_energy": "Mg 67%, N 27%"}, {"frequency_cm-1": 345, "symmetry": "A′ (⊥ b)", "relative_intensity": 7, "raman_active": true, "kinetic_energy": "Mg 74%, N 17%"}, {"frequency_cm-1": 392, "symmetry": "A″ (∥ b)", "relative_intensity": 100, "raman_active": true, "kinetic_energy": "N 90%", "motion": "stretches Ge–N"}, {"frequency_cm-1": 421, "symmetry": "A′ (⊥ b)", "relative_intensity": 30, "raman_active": true, "kinetic_energy": "Mg 60%, N 32%"}, {"frequency_cm-1": 429, "symmetry": "A′ (⊥ b)", "relative_intensity": 34, "raman_active": true, "kinetic_energy": "N 67%, Mg 21%"}, {"frequency_cm-1": 476, "symmetry": "A′ (⊥ b)", "relative_intensity": 37, "raman_active": true, "kinetic_energy": "N 60%, Mg 36%"}, {"frequency_cm-1": 492, "symmetry": "A′ (⊥ b)", "relative_intensity": 30, "raman_active": true, "kinetic_energy": "N 72%, Mg 25%"}, {"frequency_cm-1": 521, "symmetry": "A″ (∥ b)", "relative_intensity": 11, "raman_active": true, "kinetic_energy": "N 66%, Mg 33%"}, {"frequency_cm-1": 534, "symmetry": "A″ (∥ b)", "relative_intensity": 43, "raman_active": true, "kinetic_energy": "N 72%, Mg 28%"}, {"frequency_cm-1": 546, "symmetry": "A′ (⊥ b)", "relative_intensity": 44, "raman_active": true, "kinetic_energy": "N 81%"}, {"frequency_cm-1": 555, "symmetry": "A″ (∥ b)", "relative_intensity": 52, "raman_active": true, "kinetic_energy": "N 67%, Mg 33%"}, {"frequency_cm-1": 588, "symmetry": "A′ (⊥ b)", "relative_intensity": 82, "raman_active": true, "kinetic_energy": "N 82%, Mg 18%"}, {"frequency_cm-1": 654, "symmetry": "A′ (⊥ b)", "relative_intensity": 41, "raman_active": true, "kinetic_energy": "N 91%", "motion": "stretches Ge–N"}, {"frequency_cm-1": 739, "symmetry": "A′ (⊥ b)", "relative_intensity": 17, "raman_active": true, "kinetic_energy": "N 92%", "motion": "stretches Ge–N"}]}, "structure": {"cell": {"a": 11.927, "b": 3.425, "c": 8.448, "beta": 134.58}, "sites": [["Ba", "2a", 0, 0, 0], ["Mg", "2a", 0.1858, 0, 0.5604], ["Mg", "2a", 0.3807, 0, 0.202], ["Mg", "2a", 0.6517, 0, 0.8329], ["Ge", "2a", 0.8116, 0, 0.4483], ["N", "2a", 0.259, 0, 0.8624], ["N", "2a", 0.4059, 0, 0.6244], ["N", "2a", 0.6205, 0, 0.3739], ["N", "2a", 0.7862, 0, 0.2087]], "relaxed_in": "r²SCAN", "starting_structure": "a calculated one, made by putting other elements into a structure from the Materials Project or the Crystallography Open Database and relaxing it with the learned potential PET-OMat"}, "ground_state": {"method": "r²SCAN", "program": "dft", "energy_above_hull_meV_per_atom": 17, "magnetic_order": "none"}, "notes_on_the_results": {"notes": ["The second strongest line, at 588 cm⁻¹, is 82% as strong as the strongest, so a small error could make them change places.", "The Born charges, as means over directions and each element's atoms, are 2.86 for Ba, 1.81 for Mg, 2.94 for Ge and −2.80 for N. A line's dipole needn't follow from the mean Born charges, since their principal values run from 1.52 to 2.18 for Mg, from 2.20 to 3.79 for Ge and from −3.93 to −2.19 for N."]}, "run_times": {"this_property": ["r²SCAN DFPT Γ-point phonons, permittivity and Born charges with their ground state (9 atoms, 144 k-points, further k-points of its own for the field's response): 43 s on 16 vCPUs (Intel Xeon)."]}}